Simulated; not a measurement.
{"title": "CF₄ breaking its C–F bond, on bare Rh(111)", "sort": "an etchant's dissociation", "process": "chemical etching, by neutral molecules or atoms in a vacuum, with no ions, light or solvent", "equation": "the surface + CF₄(g) → CF₃ (on 1 Rh) + F (on 3 Rh)", "notation": "A star marks an atom that is bound to the rest of the solid, a dot a dangling bond, and (g) one molecule or atom in the gas.", "surface": "bare Rh(111).", "molecules": ["CF₄, carbon tetrafluoride"], "series": [{"series": "A molecule breaks one of its bonds on a bare surface (the surface: bare Rh(111))", "what_changes": "the etchant", "here": "CF₄"}, {"series": "A molecule breaks one of its bonds on a bare surface (the etchant: CF₄)", "what_changes": "the surface and its site", "here": "bare Rh(111)"}], "method": {"slab": "The slab was cut from the bulk crystal, with 4 atomic layers. The lowest 2 are held at the bulk's places. For this record DFT relaxed all but the 32 held atoms of the slab's 64 (Rh₆₄), in a periodic cell of 10.71 by 10.71 Å at 120° (0.99 nm²) that is 25 Å high.", "dft": "Plane-wave PAW DFT, with a cutoff of 570 eV (around which the plane waves fade out), a 3×3 mesh of k-points centred on Γ, Gaussian smearing of 0.2 eV and a dipole correction. Each gas is one molecule in a box, at the same cutoff. Structures were converged on r²SCAN+rVV10's own forces, to 0.03 eV/Å unless a doubt says otherwise, by our optimiser, in which a learned potential only chooses the next point. Each energy is then a single point with a search for lower electronic states, magnetic ones included. That search keeps the metal's magnetic order. The values in rev-vdW-DF2 and RPBE are such single points on r²SCAN+rVV10's structures, and not those methods' own minima or saddles. RPBE has no dispersion term, so can put a state that dispersion binds, as it does a large adsorbed molecule, far too high.", "search": "Paths were searched with the potential PET-MAD (PET-MAD-S 1.6, learned from r²SCAN without spin), with D3(BJ) added. From 2 choices of reacting atoms it relaxed 136 poses with the bonds half made, tried to climb from 27 of them to saddles, and drove the bonds from 10 other starts, and found 34 paths, repeats included. The choices were of these sorts: with only F drawn to Rh; with F drawn to Rh and C to Rh. 5 of the lowest paths were then tried in DFT. The record gives one that runs downhill from the gas if there is one, and otherwise the lowest, preferring those without side reactions. Each saddle has a negative curvature in DFT, and was followed down on both sides. A lower path, or another reaction altogether, may exist. Any barrier between the gas and the path's start wasn't searched for in DFT. Beside those counts, a second search from 32 new starts, with another learned potential, offered DFT two further paths. The path that is given came from it. The lowest product was sought from poses of the whole gas, and then by 407 relaxations in another learned potential, with the fragments set down at random sites or as in like cases' products. DFT relaxed 4 of the forms that those searches gave. The times that are listed leave out those searches' runs on the potentials.", "zero_point_terms": "They are harmonic, from the vibrations of 7 atoms at and around the reacting bonds, with all the others held.", "warnings": "The optimiser's points go through the program's interface for dynamics, which can warn of a trajectory's energy whenever the search jumps to an unrelated structure. A real change of electronic state at a given structure shows against its single point, and is then listed as a doubt."}, "known_errors": ["This sort of step hasn't been checked against measurements. Where 17 saddles from the same search were set against experiments, mostly for small molecules on silicon and metals, r²SCAN+rVV10's energy from the gas was off by 0.38 eV on average (70% of their mean size), and too low in 16. In a related check of 14 measured bonds of H, O, Cl and I atoms to metals, r²SCAN+rVV10 overbound by a mean 12% (28% in the four with a halogen), where RPBE erred by 5%.", "In a random 44 steps with a whole barrier, a harder search from another seed moved that by a mean 0.04 eV (3%), and lowered no highest saddle by over 0.05 eV, but in two it found only a barrier 0.3 or 0.5 eV (5 or 48%) higher. Of eight with a partial or stray path, it lowered one by 1.05 eV (75% of those barriers' mean). Of 11 with no barrier, it gave a saddle in one. ", "Energies are electronic ones, extrapolated to no smearing, with no zero-point, thermal or entropy terms and no spin–orbit coupling. They hold for this slab and coverage, and the slab's size wasn't varied for this case."], "doubts": ["Some of these results are doubtful; see the notes after them."], "reacting_bonds": {"mechanism_searched": "One C–F bond parts. The halves were drawn towards open atoms of the surface, but are free to end anywhere, or to part further.", "site_and_mechanism": "with F drawn to Rh and C to Rh", "bonds_to_break": ["F66–C65"], "pairs_that_the_search_drew_together": ["Rh49–F66", "Rh50–C65"]}, "outcome": "One saddle was found on the path.", "values": [{"quantity": "barrier", "definition": "The energy of the saddle less that of the path's start.", "eV": {"r²SCAN+rVV10": 2.03, "rev-vdW-DF2": 1.95, "RPBE": 2.09}, "agreement": "The slab's 2 methods with dispersion span 0.08 eV, or 4% of r²SCAN+rVV10's value.", "zero_point_term_to_add_eV": {"r²SCAN+rVV10": -0.1}}, {"quantity": "saddle's energy from the gas", "definition": "The energy of the saddle less that of the reactants apart. It's negative where the saddle lies below the gas's level.", "eV": {"r²SCAN+rVV10": 1.76, "rev-vdW-DF2": 1.81, "RPBE": 2.3}, "agreement": "The slab's 2 methods with dispersion agree on the sign, and span 0.05 eV, or 3% of r²SCAN+rVV10's value. RPBE, without dispersion, has the same sign as r²SCAN+rVV10.", "zero_point_term_to_add_eV": {"r²SCAN+rVV10": -0.1}}, {"quantity": "reverse barrier", "definition": "The energy of the saddle less that of the path's end.", "eV": {"r²SCAN+rVV10": 2.33, "rev-vdW-DF2": 2.08, "RPBE": 1.72}, "agreement": "The slab's 2 methods with dispersion span 0.25 eV, or 11% of r²SCAN+rVV10's value.", "zero_point_term_to_add_eV": {"r²SCAN+rVV10": -0.02}}, {"quantity": "largest rise", "definition": "Each method's own largest rise from one state to a later one, between the reactants and the products, among the states that it calculated. In r²SCAN+rVV10 it's from the path's start to the saddle.", "eV": {"r²SCAN+rVV10": 2.03, "rev-vdW-DF2": 1.95, "RPBE": 2.3}, "agreement": "The slab's 2 methods with dispersion span 0.08 eV, or 4% of r²SCAN+rVV10's value.", "zero_point_term_to_add_eV": {"r²SCAN+rVV10": -0.1}}, {"quantity": "adsorption energy", "definition": "The energy of the path's start less that of the reactants apart. It's negative where the gas binds, before it reacts. Only places near the reacting sites were searched.", "eV": {"r²SCAN+rVV10": -0.27, "rev-vdW-DF2": -0.14, "RPBE": 0.21}, "agreement": "The slab's 2 methods with dispersion agree on the sign, and span 0.13 eV, or 48% of r²SCAN+rVV10's value. RPBE, without dispersion, has the opposite sign to r²SCAN+rVV10.", "zero_point_term_to_add_eV": {"r²SCAN+rVV10": 0.01}}, {"quantity": "reaction energy", "definition": "The energy of the path's end less that of the reactants apart. It's negative where the step releases energy. The product is the minimum in which this path ends, and may not be the lowest.", "eV": {"r²SCAN+rVV10": -0.56, "rev-vdW-DF2": -0.26, "RPBE": 0.57}, "agreement": "The slab's 2 methods with dispersion agree on the sign, and span 0.30 eV, or 54% of r²SCAN+rVV10's value. RPBE, without dispersion, has the opposite sign to r²SCAN+rVV10.", "zero_point_term_to_add_eV": {"r²SCAN+rVV10": -0.07}}], "rate_constants": {"about": "log₁₀ of rates in s⁻¹ over one saddle at one site, by harmonic transition-state theory. Each takes its method's energies, and r²SCAN+rVV10's quantum vibrations of the atoms that the zero-point terms cover, with those under 50 cm⁻¹ raised to that. The spread is that of the methods with dispersion. It isn't the whole error, since tunnelling, other paths, anharmonic motion and the other atoms' entropy are left out. None is given where a barrier is too low for the theory, or from a molecule that the method binds by under 3kT. They haven't been checked against measurements, and aren't rates of growth or etching.", "tables": [{"of": "From the gas over the saddle. It's for a free site and an ideal gas at 1 Torr, and holds while adsorbed molecules mostly desorb again. None is given where they would mostly fill the site.", "rates": [{"celsius": 25, "log10_per_second": {"r²SCAN+rVV10": -25.5, "rev-vdW-DF2": -26.4, "RPBE": -34.5}, "spread_in_decades": 0.9}, {"celsius": 250, "log10_per_second": {"r²SCAN+rVV10": -12.6, "rev-vdW-DF2": -13.1, "RPBE": -17.7}, "spread_in_decades": 0.5}, {"celsius": 600, "log10_per_second": {"r²SCAN+rVV10": -5.5, "rev-vdW-DF2": -5.8, "RPBE": -8.5}, "spread_in_decades": 0.3}]}, {"of": "From the path's start over the saddle. The molecule can desorb instead, so this doesn't rank gases by how readily they react.", "rates": [{"celsius": 25, "log10_per_second": {"r²SCAN+rVV10": -19.7, "rev-vdW-DF2": -18.3, "RPBE": null}, "spread_in_decades": 1.4}, {"celsius": 250, "log10_per_second": {"r²SCAN+rVV10": -5.3, "rev-vdW-DF2": null, "RPBE": null}}, {"celsius": 600, "log10_per_second": {"r²SCAN+rVV10": 2.4, "rev-vdW-DF2": null, "RPBE": null}}]}, {"of": "Backwards from the path's end over the saddle.", "rates": [{"celsius": 25, "log10_per_second": {"r²SCAN+rVV10": -25.2, "rev-vdW-DF2": -21.0, "RPBE": -15.0}, "spread_in_decades": 4.2}, {"celsius": 250, "log10_per_second": {"r²SCAN+rVV10": -8.2, "rev-vdW-DF2": -5.8, "RPBE": -2.3}, "spread_in_decades": 2.4}, {"celsius": 600, "log10_per_second": {"r²SCAN+rVV10": 0.9, "rev-vdW-DF2": 2.3, "RPBE": 4.4}, "spread_in_decades": 1.4}]}]}, "notes": ["A separate search over sites and conformers found no product of this equation alone that lies more than 0.05 eV below this path's.", "In rev-vdW-DF2 the atoms' moments differ much from r²SCAN+rVV10's in the surface before the step, the path's start, the saddle and the path's end.", "In RPBE the atoms' moments differ much from r²SCAN+rVV10's in the surface before the step, the path's start, the saddle and the path's end."], "states": {"about": "All of these are r²SCAN+rVV10's, unless a key names another method. An atom's number is its place in the cell, and a bonded neighbour is any atom within about 1.3 times the sum of the covalent radii, which at a saddle can be a mere contact. Energies count from the surface before the step, with any arriving gas far away. An imaginary wavenumber is from DFT's curvature along a direction that the optimiser's model gave, so its size is a lower limit. Atoms' moments are Hirshfeld's. Where a molecule has no bound empty level, its LUMO is a state of its box. A d band's centre is taken from 10 eV below the Fermi level to 5 eV above. The dipole is the whole cell's, and is positive where its positive end is on top.", "in_order": [{"state": "the surface before the step", "is": "a minimum", "bonded_neighbours_Å": {"Rh49": "9 Rh at 2.66 to 2.68", "Rh50": "9 Rh at 2.66 to 2.68"}, "bader_charges_e": {"Rh49": -0.05, "Rh50": -0.05}, "moments_muB": {"cell": 0.5, "Rh49": -0.46, "Rh50": -0.46}, "work_function_eV": 5.22, "d_band_centres_from_the_fermi_level_eV": {"Rh49": -1.95, "Rh50": -1.95}, "cell's_moment_by_method_muB": {"r²SCAN+rVV10": 0.5, "rev-vdW-DF2": 0.0, "RPBE": 0.0}, "dipole_e_Å": 0.01}, {"state": "the arriving gas", "is": "a molecule of CF₄", "lengths_Å": {"F66–C65": 1.32}, "bonded_neighbours_Å": {"C65": "F67 1.32, F66 1.32, F69 1.32, F68 1.32", "F66": "C65 1.32"}, "bader_charges_e": {"C65": 2.66, "F66": -0.66}, "homo_lumo_gap_eV": {"r²SCAN+rVV10": 10.81}}, {"state": "the path's start", "is": "a minimum", "energy_eV": -0.27, "lengths_Å": {"F66–C65": 1.33, "Rh49–F66": 4.36, "Rh50–C65": 3.94}, "bonded_neighbours_Å": {"Rh49": "9 Rh at 2.65 to 2.68", "Rh50": "9 Rh at 2.65 to 2.68", "C65": "F68 1.32, F66 1.33, F69 1.33, F67 1.33", "F66": "C65 1.33"}, "bader_charges_e": {"Rh49": -0.05, "Rh50": -0.03, "C65": 2.65, "F66": -0.68, "sum over the atoms from the gas": -0.04}, "moments_muB": {"cell": 0.5, "Rh49": -0.46, "Rh50": -0.46, "C65": 0.0, "F66": 0.0}, "work_function_eV": 5.04, "dipole_e_Å": 0.1}, {"state": "the saddle", "is": "a saddle", "energy_eV": 1.76, "lengths_Å": {"F66–C65": 2.08, "Rh49–F66": 2.38, "Rh50–C65": 3.7}, "imaginary_wavenumber_per_cm": 296, "bonded_neighbours_Å": {"Rh49": "F66 2.38, 9 Rh at 2.63 to 2.73", "Rh50": "F66 2.30, 9 Rh at 2.61 to 2.73", "C65": "F68 1.31, F67 1.31, F69 1.31", "F66": "Rh50 2.30, Rh54 2.31, Rh49 2.38"}, "bader_charges_e": {"Rh49": 0.07, "Rh50": 0.1, "C65": 2.16, "F66": -0.64, "sum over the atoms from the gas": -0.47}, "moments_muB": {"cell": 1.22, "Rh49": -0.42, "Rh50": -0.4, "C65": 0.41, "F66": -0.02}, "work_function_eV": 5.03, "dipole_e_Å": 0.11, "other_bonds_since_the_reactants": "Rh54–F66 formed"}, {"state": "the path's end", "is": "a minimum", "energy_eV": -0.56, "lengths_Å": {"F66–C65": 3.33, "Rh49–F66": 2.19, "Rh50–C65": 3.52}, "bonded_neighbours_Å": {"Rh49": "F66 2.19, 9 Rh at 2.60 to 2.74", "Rh50": "F66 2.22, 9 Rh at 2.60 to 2.74", "C65": "F68 1.35, F67 1.36, F69 1.37, Rh55 2.01", "F66": "Rh49 2.19, Rh50 2.22, Rh54 2.25"}, "bader_charges_e": {"Rh49": 0.14, "Rh50": 0.14, "C65": 1.69, "F66": -0.63, "sum over the atoms from the gas": -0.97}, "moments_muB": {"cell": 1.29, "Rh49": -0.31, "Rh50": -0.31, "C65": 0.0, "F66": -0.03}, "work_function_eV": 5.77, "dipole_e_Å": -0.3, "other_bonds_since_the_reactants": "Rh50–F66, Rh54–F66 and Rh55–C65 formed"}]}, "structures": {"about": "Positions in Å of the reacting groups and the atoms that hold them, with the vacuum along +z. The minima and saddles are r²SCAN+rVV10's. The slab is periodic in its plane, so two bonded atoms may be printed a cell apart.", "the path's start": "Rh49 0.00 6.18 12.50; Rh50 -1.34 8.50 12.50; Rh54 1.34 8.50 12.50; Rh55 0.00 10.83 12.50; C65 -1.43 10.10 16.10; F66 -1.31 8.85 15.69; F67 -2.54 10.63 15.61; F68 -1.46 10.13 17.42; F69 -0.39 10.80 15.67", "the saddle": "Rh49 0.00 6.16 12.51; Rh50 -1.37 8.52 12.50; Rh54 1.36 8.52 12.51; Rh55 0.00 10.85 12.49; C65 -0.18 8.91 15.99; F66 -0.01 7.82 14.22; F67 -1.41 9.37 15.97; F68 0.03 8.10 16.99; F69 0.70 9.87 15.92", "the path's end": "Rh49 0.00 6.15 12.51; Rh50 -1.37 8.52 12.51; Rh54 1.37 8.52 12.51; Rh55 0.00 10.85 12.63; C65 -0.01 10.96 14.64; F66 -0.02 7.68 14.07; F67 -1.19 10.56 15.19; F68 0.95 10.21 15.23; F69 0.19 12.23 15.11"}, "notes_on_the_results": {"doubts": ["In r²SCAN+rVV10 this slab is slightly lower with weak magnetic moments, which are probably an artefact of the functional."]}, "run_times": ["search for the step's paths with the learned potential PET-MAD and D3(BJ) (69 atoms): 2,254 s on 16 vCPUs (Intel Xeon).", "starts for a second search with the learned potential PET-MAD and D3(BJ) (69 atoms): 283 s on 8 vCPUs (AMD EPYC).", "searches for saddles and their ends with a learned potential, and not DFT (69 atoms): 160 s on one shared H100.", "single points on a second search's paths with the learned potential PET-MAD and D3(BJ) (69 atoms): 56 s on 4 vCPUs (AMD EPYC).", "r²SCAN+rVV10 relaxation, with the learned potential PET-MAD choosing the steps, 7 runs (64 to 69 atoms): 113 to 2,417 s each on 16 vCPUs (AMD EPYC 9755, AMD EPYC 9R45, Intel Xeon, Intel Xeon 6975P-C).", "r²SCAN+rVV10 single point, with a search for lower electronic states, 10 runs (64 to 69 atoms): 366 to 2,026 s each on 16 vCPUs (AMD EPYC, AMD EPYC 9755, Intel Xeon, Intel Xeon 6975P-C).", "r²SCAN+rVV10 relaxation of a molecule in the DFT code, with the learned potential PET-MAD choosing the steps (5 atoms): 15 s on 8 vCPUs (AMD EPYC).", "r²SCAN+rVV10 single point of a molecule in the DFT code, with a search for lower electronic states (5 atoms): 16 s on 8 vCPUs (AMD EPYC).", "r²SCAN+rVV10 search for saddles and their ends in the DFT code, with the learned potential PET-MAD choosing the steps (69 atoms): 34,401 s on 16 vCPUs (Intel Xeon).", "rev-vdW-DF2 single point of a molecule in the DFT code, with a search for lower electronic states (5 atoms): 10 s on 8 vCPUs (AMD EPYC).", "RPBE single point of a molecule in the DFT code, with a search for lower electronic states (5 atoms): 5 s on 8 vCPUs (AMD EPYC).", "rev-vdW-DF2 single point, with a search for lower electronic states (64 atoms): 201 s on 16 vCPUs (AMD EPYC).", "RPBE single point, with a search for lower electronic states (64 atoms): 304 s on 16 vCPUs (Intel Xeon).", "rev-vdW-DF2 single points on 3 structures in the DFT code, with a search for lower electronic states (69 atoms): 652 s on 16 vCPUs (AMD EPYC).", "RPBE single points on 3 structures in the DFT code, with a search for lower electronic states (69 atoms): 778 s on 16 vCPUs (Intel Xeon).", "r²SCAN+rVV10 force constants by finite differences in the DFT code, 4 runs (64 to 69 atoms): 1,210 to 4,946 s each on 16 vCPUs (AMD EPYC, Intel Xeon).", "r²SCAN+rVV10 force constants by finite differences in the DFT code (5 atoms): 65 s on 8 vCPUs (AMD EPYC)."]}